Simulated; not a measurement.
{"formula": "BaCoGe2", "space_group": "Cmcm", "property": "relaxed structure and formation energy", "method": {"name": "r²SCAN", "program": "dft", "known_error": "On magnetic metals in our tests, it missed measured formation enthalpies by 0.08 eV per atom and volumes by 2% on average. Its competing phases and elements may have used any of our builds. Put on one zero, their energies agreed within 0.13 meV per atom in nine of ten, but about one magnetic run in fifty ended in another state."}, "notes": ["A learned potential took the relaxation's first steps, and DFT finished it. No distortion of lower symmetry was looked for, except any that an order of spins or orbitals brings, so the crystal may be unstable against one.", "The hull is built from a list of measured and predicted phases of these elements, in the same method. Most of those were relaxed by a learned potential and then loosely by DFT, which in a few left the potential's cell as it was.", "In our tests the cohesive energies of 22 transition metals missed by 0.4 eV per atom on average, and a compound carries its elements' errors in proportion.", "The states at the Fermi level are averaged over about 0.1 eV.", "A label such as Ge1 counts that element's sites, in the structure's order.", "The formation energy is relative to bcc Ba, ferromagnetic fcc Co (lower in r²SCAN than its usual form) and diamond Ge.", "Our list of phases has no other structure of this formula, so none was compared.", "r²SCAN puts the magnetic metals Cr, Fe and Co too low in energy beside many of their compounds, so one that has been made can seem unstable, most of all where that element is among its competing phases. In our tests, the formation energies of CoSb, Co₂P, Zr₂Co, HfCo₂, FeGe, FeSi and Cr₃Si lay about 0.1 to 0.2 eV per atom above measured ones, but those of Pt's alloys with Cr or Fe (CrPt₃, FePt, FePt₃ and Fe₃Pt) lay about as far below.", "r²SCAN can give a metal moments that are too large, or that the real one lacks, and can choose the wrong order."], "caution": "Some of these results are doubtful; see the notes after them.", "structure": {"cell": {"a": 4.747, "b": 18.044, "c": 4.193}, "sites": [["Ba", "4c", 0, 0.1068, 0.25], ["Co", "4c", 0, 0.3195, 0.25], ["Ge", "4c", 0, 0.4587, 0.25], ["Ge", "4c", 0, 0.7507, 0.25]], "relaxed_in": "r²SCAN", "before_relaxation": {"source": "a guess, made by putting other elements into a known structure and scaling its cell", "space_group": "Cmcm", "cell": {"a": 4.556, "b": 17.763, "c": 4.323}, "sites": [["Ba", "4c", 0, 0.1076, 0.25], ["Co", "4c", 0, 0.3177, 0.25], ["Ge", "4c", 0, 0.4565, 0.25], ["Ge", "4c", 0, 0.7492, 0.25]]}}, "values": {"formation_energy_eV_per_atom": -0.313, "energy_above_hull_meV_per_atom": 160, "cohesive_energy_eV_per_atom": 3.94, "band_gap_eV": 0.0, "states_at_fermi_level_per_eV_per_atom": 0.4, "unenhanced_sommerfeld_coefficient_mJ_per_K2_per_mol_of_atoms": 0.94, "density_g_per_cm3": 6.32, "volume_Å3_per_atom": 22.44, "magnetic_order": "antiferromagnetic", "kind_of_order_is_decided_in_this_method": true, "net_moment_μB_per_formula_unit": 0.0, "dimensions_of_bonding": 3, "is_polar": false, "nearest_neighbours_Å": {"Co–Ge": 2.45, "Ba–Ge": 3.32}, "neighbours": {"Ba": "10 Ge at 3.32 to 3.57 Å and 4 Co at 3.43 Å", "Co": "5 Ge (2 at 2.45, 1 at 2.51 and 2 at 2.68 Å) and 4 Ba at 3.43 Å", "Ge1": "1 Co at 2.51 Å, 2 Ge at 2.57 Å and 6 Ba (4 at 3.38 and 2 at 3.57 Å)", "Ge2": "4 Co (2 at 2.45 and 2 at 2.68 Å), 4 Ge at 3.17 Å and 4 Ba (2 at 3.32 and 2 at 3.52 Å)"}, "lowest_mixture_of_other_formulas": [{"formula": "BaGe2", "space_group": "Pnma", "share_of_atoms": 0.75, "formation_energy_eV_per_atom": -0.631, "structure_is_from": "the Materials Project"}, {"formula": "Co", "share_of_atoms": 0.25}], "energy_above_that_mixture_meV_per_atom": 160}, "notes_on_the_results": {"notes": ["In its magnetic order, a distortion strains the crystal by up to 0.7% and shifts atoms by up to 0.05 Å, which is averaged out in the structure that is given."]}, "run_times": {"relaxation_and_ground_state": ["The learned potential PET-OMat, first guess at the structure, which DFT may not use (8 atoms): 11 s on 4 vCPUs (AMD EPYC).", "r²SCAN single point, 7 runs (8 atoms): from 9 s (243 k-points, light settings) to 25 s (243 k-points, spin-polarised, light settings) on 4 vCPUs (AMD EPYC), summing to 2.1 min.", "r²SCAN single point, 12 runs (spin-polarised): from 11 s (16 atoms, 98 k-points, light settings) to 4.5 min (32 atoms, 144 k-points) on 16 vCPUs (AMD EPYC), summing to 9.5 min.", "r²SCAN relaxation, 4 runs (spin-polarised): from 21 s (8 atoms, 280 k-points, 8 steps) to 2.5 min (32 atoms, 60 k-points, 7 steps) on 16 vCPUs (AMD EPYC), summing to 4.4 min.", "r²SCAN single point with band energies (16 atoms, 288 k-points, bands at 198 k-points, spin-polarised): 65 s on 16 vCPUs (AMD EPYC).", "Together these used 4.1 vCPU-hours."]}}